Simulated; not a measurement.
{"formula": "AgNi2CoF8", "space_group": "Cmmm", "property": "core-level shift in X-ray photoemission", "of": {"line": "Ag 3d", "reference": "silver, in space group 225"}, "method": {"name": "r²SCAN without a U or spin–orbit coupling, with a core electron lifted to the Fermi level on one atom in a supercell of 48 atoms, and the valence electrons relaxed (ΔSCF). Our own script subtracts the reference crystal's result", "program": "VASP 6.6.1", "known_error": "Our only tests on magnets were ten lines of Fe, Co, Ni, NiO, Co₃Sn₂S₂, CuBi₂O₄ and VN (to which r²SCAN gives moments), of which divalent Cu's lay 1.5 eV below the measured one, and the others from 0.7 below to 0.4 above, while in ionic oxides without moments most lines were about 1 eV too high."}, "notes": ["A positive shift is a higher binding energy than the reference's. The initial-state part is from the level's depth in the ground state, and the screening part is positive where the hole is screened less well than in the reference. Satellites, vibrations and surfaces are left out.", "The level's depth is from the crystal's own cell, and the screening part from two runs of the supercell with the same settings, with the hole and without. There the hole's atom is a species of its own, and the others may have softer PAW files.", "The reference was calculated at its measured structure.", "The remaining notes are on the crystal's structure and ground state.", "r²SCAN+U can choose the wrong magnetic order, or give one to a crystal that really has none."], "caution": "Some of these results are doubtful; see the notes after them.", "values": {"binding_energy_from_the_fermi_level_eV": 365.0, "binding_energy_shift_eV": -3.3, "initial_state_part_eV": -2.13, "screening_part_eV": -1.17, "counted_from": "the Fermi level", "reference_counted_from": "the Fermi level"}, "structure": {"cell": {"a": 6.67, "b": 6.694, "c": 6.491}, "sites": [["Ag", "2a", 0, 0, 0], ["Ni", "4l", 0, 0.5, 0.2586], ["Co", "2d", 0, 0, 0.5], ["F", "4g", 0.3169, 0, 0], ["F", "4h", 0.3048, 0, 0.5], ["F", "8n", 0, 0.2067, 0.2769]], "relaxed_in": "r²SCAN+U (U = 2.4 eV on Ni and 2.3 eV on Co)", "starting_structure": "a calculated one from the Alexandria database"}, "ground_state": {"method": "r²SCAN+U", "program": "our DFT code", "energy_above_hull_meV_per_atom": 36, "magnetic_order": "ferrimagnetic"}, "notes_on_the_results": {"notes": ["The spins were started in the crystal's ferrimagnetic order, but without its U. The reference, silver, is calculated with no moments allowed, so any shift includes what the moments themselves do. The calculated moment on Ag, if it is real, would split the line into a multiplet. That is left out, since the level is averaged over both spins, so a spectrum's tallest peak may lie elsewhere. The hole changes its atom's valence moment from 0.4 to 0.0 μB. A real line then has satellites, and this is the energy of its best screened part.", "A magnetic oxide or halide that has no gap here may be a false metal, whose orbitals can rearrange throughout the supercell once the hole lowers the symmetry, and so make the hole too cheap. A cell of 24 atoms gives the same cost within 0.1 eV, which shows no sign of such a rearrangement. It doesn't tell whether the real crystal has a gap.", "Its ground state has a gap, but any that it has in VASP's r²SCAN is too narrow to be told from none on this mesh, so it is treated as a metal.", "The remaining notes are on the crystal's structure and ground state.", "The crystal has moments on Ag, which has no U, and in our tests on such compounds so narrow a gap in r²SCAN+U was typically a seventh of HSE06's."]}, "run_times": {"this_property": ["VASP, r²SCAN ground state with its core levels, 2 runs: 19 s (1 atom, 23×23×23 k-mesh) and 18 min (12 atoms, 640 k-points, spin-polarised) on 16 vCPUs.", "VASP, r²SCAN ΔSCF core-level binding energy from a ground state and a core-hole run, 3 runs: from 3.0 min (27 atoms, 4×4×4 k-mesh) to 3.7 h (48 atoms, 4×4×4 k-mesh, spin-polarised) on 16 vCPUs (AMD EPYC), summing to 3.9 h.", "Together these used 67 vCPU-hours.", "Its runs, timed or not, include those on its reference."]}}